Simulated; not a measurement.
{"formula": "TcBr3", "space_group": "P6_3/mcm", "property": "Bader charges", "method": {"name": "r²SCAN+rVV10, with Bader's analysis of the density", "program": "our DFT code", "known_error": "In our tests on over 100 crystals, our DFT code's and VASP's mean charges of an element differed by 0.01 e in the median, and by about 0.3 e at most, in perchlorates, where our DFT code's match a calculation with all the electrons."}, "notes": ["A Bader charge is not an oxidation state: in a salt it's usually smaller, and in an alloy it also counts how the atoms share the space.", "Our own script averages the atoms' charges, and gives any maximum of the density on a bond between two like atoms of a non-metal or metalloid to those atoms.", "The remaining notes are on the crystal's structure and ground state.", "A real form can lie above another if it is made at high pressure or temperature. DFT can also misrank two forms, as r²SCAN puts rutile above anatase, and hcp Co above bcc.", "Without a U, the gap in r²SCAN+rVV10 of a compound with moments on an open d shell can be several times too narrow.", "r²SCAN+rVV10 can choose the wrong magnetic order, or give one to a crystal that really has none."], "caution": "The crystal's structure or ground state is in some doubt; see the notes after the results.", "structure": {"cell": {"a": 6.457, "c": 6.133}, "sites": [["Tc", "2b", 0, 0, 0], ["Br", "6g", 0.3132, 0, 0.25]], "relaxed_in": "r²SCAN+rVV10", "starting_structure": "a calculated one from the Materials Project"}, "values": {"mean_charges_e": {"Tc": 1.14, "Br": -0.38}, "mean_basin_volumes_Å3": {"Tc": 14.4, "Br": 32.1}}, "ground_state": {"method": "r²SCAN+rVV10", "program": "our DFT code", "energy_above_hull_meV_per_atom": 37, "magnetic_order": "antiferromagnetic"}, "notes_on_the_results": {"notes": ["The remaining notes are on the crystal's structure and ground state.", "Another structure of this formula, one built by analogy with a form of TcCl₃, in space group R-3m, lies 27 meV per atom below the crystal.", "In its magnetic order, a distortion strains the crystal by up to 0.5% and shifts atoms by up to 0.05 Å, which is averaged out in the structure that is given."]}, "run_times": {"this_property": ["Our DFT code, r²SCAN+rVV10 single point with Bader charges (16 atoms, 256 k-points, spin-polarised): 1.8 min on 16 vCPUs (AMD EPYC)."]}}